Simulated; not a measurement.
{"formula": "Pb2ZrTiO6", "space_group": "I4mm", "property": "relaxed structure and formation energy", "method": {"name": "r²SCAN", "program": "dft", "known_error": "On oxides and halides in our tests, it missed measured formation enthalpies by 0.07 eV per atom and volumes by 1% on average. Its competing phases and elements may have used one too. Put on one zero, their energies agreed within 0.13 meV per atom in nine of ten, but about one magnetic run in fifty ended in another state."}, "notes": ["A learned potential took the relaxation's first steps, and DFT finished it. No distortion of lower symmetry was looked for, except any that an order of spins or orbitals brings, so the crystal may be unstable against one.", "The values with spin–orbit coupling rest on a further run, with no atom moved. All the others leave it out. In our tests on four compounds of Pb, formation energies lay 0.12 eV per atom below measured enthalpies on average without the coupling, and 0.03 below with it.", "The hull is built from a list of measured and predicted phases of these elements, in the same method. Most of those were relaxed by a learned potential and then loosely by DFT, which in a few left the potential's cell as it was.", "In our tests the cohesive energies of 22 transition metals missed by 0.4 eV per atom on average, and a compound carries its elements' errors in proportion.", "Without spin–orbit coupling, which lowers free atoms of Tl, Pb, Bi and Po, the cohesive energy is too high.", "A label such as O1 counts that element's sites, in the structure's order.", "The formation energy is relative to fcc Pb, ω-Zr (lower in r²SCAN than its usual form), ω-Ti (lower in r²SCAN than its usual form) and O₂ molecules.", "The gap in r²SCAN is typically 20 to 30% too narrow, by our tests."], "values": {"formation_energy_eV_per_atom": -2.613, "energy_above_hull_meV_per_atom": 31, "cohesive_energy_eV_per_atom": 5.92, "band_gap_eV": 2.61, "gap_is_direct": false, "least_direct_gap_eV": 3.06, "density_g_per_cm3": 7.94, "volume_Å3_per_atom": 13.59, "magnetic_order": "none", "formation_energy_with_spin_orbit_eV_per_atom": -2.548, "band_gap_with_spin_orbit_eV": 2.55, "least_direct_gap_with_spin_orbit_eV": 2.94, "dimensions_of_bonding": 3, "is_polar": true, "nearest_neighbours_Å": {"Ti–O": 1.81, "Zr–O": 1.93, "Pb–O": 2.53}, "neighbours": {"Pb": "8 O (4 at 2.53, 2 at 2.87 and 2 at 2.89 Å) [4 more O at 3.34 Å]", "Zr": "6 O (1 at 1.93, 4 at 2.09 and 1 at 2.43 Å) [ZrO₆ octahedron, uneven bonds, angles 81 to 99°]", "Ti": "6 O (1 at 1.81, 4 at 1.98 and 1 at 2.26 Å) [TiO₆ octahedron, uneven bonds, angles 81 to 99°]", "O1": "1 Zr at 1.93 Å, 1 Ti at 2.26 Å (Zr–O–Ti 180°) and 4 Pb at 2.87 Å", "O2": "1 Ti at 1.81 Å, 1 Zr at 2.43 Å (Ti–O–Zr 180°) and 4 Pb at 2.89 Å", "O3": "1 Ti at 1.98 Å, 1 Zr at 2.09 Å (Ti–O–Zr 161°) and 2 Pb at 2.53 Å"}, "shortest_distances_of_other_pairs_Å": {"Pb–Ti": 3.39, "Pb–Zr": 3.41}, "lowest_mixture_of_other_formulas": [{"formula": "PbTiO3", "space_group": "P4mm", "share_of_atoms": 0.5, "formation_energy_eV_per_atom": -2.544, "structure_is_from": "the Materials Project"}, {"formula": "ZrO2", "space_group": "P2_1/c", "share_of_atoms": 0.3, "formation_energy_eV_per_atom": -3.742, "structure_is_from": "the Materials Project"}, {"formula": "PbO", "space_group": "P4/nmm", "share_of_atoms": 0.2, "formation_energy_eV_per_atom": -1.248, "structure_is_from": "the Materials Project"}], "energy_above_that_mixture_meV_per_atom": 31}, "structure": {"cell": {"a": 5.679, "c": 8.428}, "sites": [["Pb", "4b", 0, 0.5, 0], ["Zr", "2a", 0, 0, 0.2235], ["Ti", "2a", 0, 0, 0.7208], ["O", "2a", 0, 0, 0.4527], ["O", "2a", 0, 0, 0.9351], ["O", "8c", 0.2427, 0.2427, 0.6829]], "relaxed_in": "r²SCAN", "before_relaxation": {"source": "an ordered model of a disordered alloy, made by putting other elements into a structure from the Materials Project or the Crystallography Open Database and relaxing it with the learned potential PET-OMat", "space_group": "I4mm", "cell": {"a": 5.692, "c": 8.722}, "sites": [["Pb", "4b", 0, 0.5, 0], ["Zr", "2a", 0, 0, 0.2233], ["Ti", "2a", 0, 0, 0.7211], ["O", "2a", 0, 0, 0.4443], ["O", "2a", 0, 0, 0.9277], ["O", "8c", 0.2431, 0.2431, 0.6786]]}}, "notes_on_the_results": {"notes": ["Through its 8 O, Pb shares faces with 4 Pb, 2 Zr and 2 Ti, and corners with 4 Pb, 2 Zr and 2 Ti. Through its 6 O, Zr shares faces with 4 Pb, and corners with 4 Pb and 6 Ti. Through its 6 O, Ti shares faces with 4 Pb, and corners with 4 Pb and 6 Zr.", "Another structure of this formula, one from the Materials Project in space group P4mm, lies 10 meV per atom below the crystal. That structure has a formation energy of −2.623 eV per atom and 13.8 Å³ per atom, and is listed with 10 atoms in its primitive cell. On its own mesh of k-points, that structure's gap is 2.8 eV in r²SCAN.", "No moments survive from a start with parallel spins.", "The band gap is indirect, from the zone-boundary point k = (0.5, 0.5, 0) to Γ. The least direct gap lies at the zone-boundary point k = (0, 0, 1). Here k is in the reciprocal axes of the conventional cell."]}, "run_times": {"relaxation_and_ground_state": ["The learned potential PET-MAD, first guess at the structure, which DFT may not use (10 atoms): 9 s on 4 vCPUs (AMD EPYC).", "r²SCAN single point, 3 runs (10 atoms): from 3 s (75 k-points) to 6 s (7×7×7 k-mesh) on 4 vCPUs (AMD EPYC), summing to 14 s.", "r²SCAN relaxation (10 atoms, 75 k-points, 6 steps): 5 s on 4 vCPUs (AMD EPYC).", "r²SCAN single point with band energies, 2 runs (10 atoms, 75 k-points): 4 s (bands at 18 k-points) and 7 s (bands at 64 k-points) on 4 vCPUs (AMD EPYC).", "r²SCAN+SOC single point with band energies (10 atoms, 75 k-points, bands at 10 k-points): 9 s on 4 vCPUs (AMD EPYC).", "Together these used 3.2 vCPU-minutes."]}}